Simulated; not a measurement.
{"formula": "Cs2Cu3HfF12", "space_group": "R-3m", "property": "dielectric response", "method": {"name": "r²SCAN finite displacements for the vibrations and the Born charges, by forces and Berry phases, and HSE06 perturbation theory for the electronic permittivity, at 0 K, in its magnetic order and averaged over that order's domains", "program": "dft", "known_error": "In our tests of this method on magnetic insulators in which HSE06 gave a value, most of them with a U, the electronic permittivity was typically 5% from the measured one (12 crystals, whose mean errors reached 10%), and the static one typically 7% (15, many measured at room temperature, whose mean errors reached 21%)."}, "notes": ["Perturbation theory here doesn't take r²SCAN with spin, so the electronic permittivity is HSE06's, on the same structure.", "The indices and the reflectance, at normal incidence, hold well below the gap and above the vibrations, and the polarisability is by Clausius and Mossotti's relation. A single permittivity is a mean over directions, and the single index and the reflectance follow from the mean electronic permittivity. The principal indices are listed lowest first, and the birefringence is their spread.", "Tensors have x along a and y in the plane of a and b, and a Born tensor is that of the atom at its site's listed position, with a row for each direction of the field. An element's sites are numbered in the structure's order.", "The listed frequencies are harmonic, at Γ and transverse, with each degenerate set given once. Stability away from Γ wasn't calculated.", "The values leave out spin–orbit coupling.", "The remaining notes are on the crystal's structure and ground state.", "r²SCAN can choose the wrong magnetic order, or give one to a crystal that really has none."], "caution": "Some of these results are doubtful; see the notes after them.", "values": {"static_permittivity": 10.8, "electronic_permittivity": 2.19, "ionic_permittivity": 8.64, "refractive_index": 1.48, "principal_refractive_indices": [1.448, 1.495, 1.495], "birefringence": 0.048, "reflectance_below_the_gap": 0.037, "electronic_polarisability_Å3_per_formula_unit": 20.4, "static_permittivity_tensor": [[10.8, 0, 0], [0, 10.8, 0], [0, 0, 10.9]], "electronic_permittivity_tensor": [[2.24, 0, 0], [0, 2.24, 0], [0, 0, 2.1]], "born_charges_e": [{"site": "Cs", "mean": 1.31, "tensor": [[1.32, 0, 0], [0, 1.32, 0], [0, 0, 1.27]]}, {"site": "Cu", "mean": 2.14, "tensor": [[2.36, 0, 0], [0, 2.3, -0.01], [0, 0.01, 1.76]]}, {"site": "Hf", "mean": 4.43, "tensor": [[4.37, 0, 0], [0, 4.37, 0], [0, 0, 4.55]]}, {"site": "F1", "mean": -1.05, "tensor": [[-1.0, -0.43, -0.1], [-0.43, -1.49, 0.05], [-0.08, 0.05, -0.66]]}, {"site": "F2", "mean": -1.19, "tensor": [[-1.25, 0.29, 0.47], [0.29, -0.92, -0.27], [0.48, -0.28, -1.41]]}], "infrared_active_frequencies_cm-1": [38, 38, 64, 97, 124, 126, 153, 165, 201, 216, 218, 268, 351, 393, 475, 475, 540], "permittivity_that_each_adds": [4.53, 1.49, 0.0, 0.0, 0.01, 0.29, 1.25, 0.11, 0.07, 0.03, 0.16, 0.0, 0.04, 0.12, 0.24, 0.11, 0.2], "other_optical_frequencies_cm-1": [37, 40, 52, 79, 109, 123, 131, 167, 210, 237, 251, 329, 358, 477, 555, 571, 590], "highest_polar_longitudinal_frequency_cm-1": 595}, "structure": {"cell": {"a": 7.13, "c": 20.55}, "sites": [["Cs", "6c", 0, 0, 0.3955], ["Cu", "9d", 0.5, 0, 0.5], ["Hf", "3a", 0, 0, 0], ["F", "18h", 0.1299, 0.8701, 0.1806], ["F", "18h", 0.1348, 0.8652, 0.9458]], "relaxed_in": "r²SCAN", "starting_structure": "a calculated one from the Materials Cloud three-dimensional crystals database, as copied in the data set Massive Atomic Diversity"}, "ground_state": {"method": "r²SCAN", "program": "dft", "energy_above_hull_meV_per_atom": 1, "magnetic_order": "ferrimagnetic", "kind_of_order_is_decided_in_this_method": false}, "notes_on_the_results": {"notes": ["Of the 8.64 that the ions add to the mean permittivity, 4.53 comes from the vibration at 38 cm⁻¹ (kinetic energy 63% Cs, 20% F and 14% Hf), 1.49 from that at 38 cm⁻¹ (69% Cs, 12% F and 12% Hf) and 1.25 from that at 153 cm⁻¹ (64% F and 29% Cu). The polar vibrations' mean frequency, weighted by what each adds and taken over inverse squares, is 45 cm⁻¹.", "The lowest optical vibration's kinetic energy is 100% F, and the highest one's 100% F.", "Where the gap without exact exchange is narrow or closed, as it is here, HSE06's electronic permittivity can be far off.", "The structure's symmetry forbids piezoelectricity.", "For comparison, the crystal was relaxed again and calculated wholly in PBEsol, with a U of 7 eV on Cu. Its volume there is 0.1% smaller. Its gap on the k-mesh is then 3.06 eV. That gives a mean electronic permittivity of 2.40 and no firm static one, with the lowest vibration at 29 cm⁻¹. That relaxation, and any run in PBEsol with phonons or Berry phases, count in this record's times, but not in its values.", "The remaining notes are on the crystal's structure and ground state.", "The magnetic order is undecided, since the lowest states are too close to rank with confidence.", "The gap depends on the order: in r²SCAN and on the same k-points, another state, with opposed spins and no net moment, has a gap that is 0.17 eV wider.", "A non-collinear magnetic order, of which none was calculated, is likely to be lower.", "In its magnetic order, a distortion shifts atoms by up to 0.02 Å, which is averaged out in the structure that is given.", "Without a U, the gap in r²SCAN of a compound with moments on an open d shell can be several times too narrow."]}, "run_times": {"this_property": ["r²SCAN finite-difference Γ-point phonons with their ground state, 2 runs (18 atoms, spin-polarised): 8.6 min (100 k-points) and 22 min (294 k-points) on 16 vCPUs (AMD EPYC).", "r²SCAN single point with Berry-phase polarisation, 32 runs (18 atoms, 6×6×6 k-mesh, spin-polarised): 34 to 78 s each on 16 vCPUs (AMD EPYC), summing to 31 min.", "HSE06 single point (18 atoms, 3×3×3 k-mesh, spin-polarised): 44 s on 16 vCPUs (AMD EPYC).", "HSE06 DFPT permittivity and Born charges with their ground state (18 atoms, 3×3×3 k-mesh, further k-points of its own for the field's response, spin-polarised): 6.9 min on 32 vCPUs (AMD EPYC).", "PBEsol+U single point, 4 runs (18 atoms, spin-polarised): from 14 s (3×3×3 k-mesh, light settings) to 23 s (36 k-points) on 4 vCPUs (AMD EPYC), summing to 71 s.", "PBEsol+U single point (18 atoms, 135 k-points, spin-polarised): 16 s on 16 vCPUs (AMD EPYC).", "PBEsol+U search for the lowest filling of the orbitals, 2 runs (18 atoms, 2×2×2 k-mesh, spin-polarised, light settings): 10 to 33 s each on 4 vCPUs (AMD EPYC).", "PBEsol+U relaxation (18 atoms, 36 k-points, spin-polarised, 6 steps): 15 s on 16 vCPUs (AMD EPYC).", "PBEsol+U single point with band energies, 2 runs (18 atoms, 135 k-points, spin-polarised): 17 s (bands at 21 k-points) and 29 s (bands at 77 k-points) on 16 vCPUs (AMD EPYC).", "PBEsol+U DFPT Γ-point phonons, permittivity and Born charges with their ground state (18 atoms, 36 k-points, further k-points of its own for the field's response, spin-polarised): 1.9 min on 16 vCPUs (Intel Xeon).", "Together these used 21 vCPU-hours."]}}